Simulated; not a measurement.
{"formula": "Nb2PdSe2S4", "space_group": "C2/m", "property": "surface energy and work function", "of": {"face": "(2 0 -1)", "termination": "S, with Se at 0.31 Å beneath it as cut"}, "method": {"name": "r²SCAN+rVV10 on a slab", "program": "dft", "known_error": "In our r²SCAN tests, work functions were 0.2 eV too low on average and up to 0.7 (37 faces of 16 crystals), and five elements' mean surface energies within 21% of measurement; compounds' are untested."}, "notes": ["The surface stress is rough: in our test on one face of a metal, it went from 0.8 to 1.9 N/m with the mesh and the thickness.", "Layers, chains or molecules can stay where the learned potential left them, with forces under the limit, so the outer atoms' moves are unsure.", "The cut breaks no bond between nearest neighbours.", "The slab is bare and stoichiometric. A learned potential (PET-OMat) chose its cut and starting positions, from which r²SCAN+rVV10 relaxed it. A reconstruction may have been missed, and no other thickness was tried."], "structure": {"cell": {"a": 12.221, "b": 3.307, "c": 9.982, "beta": 115}, "sites": [["Pd", "2a", 0, 0, 0], ["Nb", "4i", 0.3183, 0, 0.707], ["Se", "4i", 0.0026, 0, 0.2473], ["S", "4i", 0.2097, 0, 0.1251], ["S", "4i", 0.3334, 0, 0.4544]], "relaxed_in": "r²SCAN+rVV10", "starting_structure": "a calculated one from the Open Quantum Materials Database", "slab": {"atoms": 27, "thickness_A": 17.9, "surface_cell": {"a": 3.31, "b": 9.39, "gamma": 79.9}}}, "values": {"surface_energy_J_per_m2": 0.2, "cleavage_energy_meV_per_A2": 24.6, "work_function_eV": 5.5, "tensile_surface_stress_averaged_over_directions_N_per_m": 0.1, "outer_atoms_move_out_from_slab_middle_A": {"S": 0.01}}, "ground_state": {"method": "r²SCAN+rVV10", "program": "dft", "energy_above_hull_meV_per_atom": 0, "magnetic_order": "none"}, "run_times": {"this_property": ["The learned potential PET-OMat, first guess at the structure, which DFT may not use (9 atoms): 9 s on 4 vCPUs (AMD EPYC).", "The learned potential PET-OMat, screening and relaxations of candidate slabs, 2 runs (at most 112 atoms): 94 s (1 face) and 3.1 min (15 faces) on 16 vCPUs (AMD EPYC).", "r²SCAN+rVV10 relaxation in a fixed cell, 2 runs (cell with vacuum): 36 s (27 atoms, 44 k-points, 5 steps) and 62 s (36 atoms, 22 k-points, 6 steps) on 16 vCPUs (AMD EPYC).", "r²SCAN+rVV10 single point, 4 runs: from 30 s (27 atoms, 102 k-points, cell with vacuum) to 54 s (36 atoms, 51 k-points, cell with vacuum) on 16 vCPUs (AMD EPYC), summing to 2.5 min.", "Together these used 2.4 vCPU-hours.", "These runs were for 2 cuts of its faces together."]}}